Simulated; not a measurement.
{"formula": "BaLa2ZnO5", "space_group": "I4/mcm", "property": "the electronic and static permittivities, Born charges and optical vibrations at Γ", "method": {"name": "the dielectric response, starting from the crystal as relaxed in HSE06+D3", "program": "our DFT code", "run_in": "HSE06+D3", "as_run": ["Our DFT code calculated the response to a field and the vibrations at Γ by perturbation theory in HSE06+D3, for the relaxed crystal. The force constants come from a coarser k-mesh than usual, and are corrected by the change that r²SCAN shows between the two."], "by_quantity": ["birefringence: HSE06+D3, of the electrons alone, at long wavelengths; in size", "refractive index: HSE06+D3, of the electrons alone, at long wavelengths"], "in_general": "Perturbation theory gives the electronic permittivity and, except in most magnets, the Born charges. Where it can't take the ground state's functional, another stands in. Harmonic vibrations give the ions' part. Against measurements, r²SCAN's electronic permittivity was typically 5% off (HSE06's 2%), at worst 31% high or 66% low, and the top frequency 3%. Across 120 crystals, r²SCAN's static permittivity was typically 4% off below 20, and 21% above. Our DFT code gives the electrons' response and force constants. A repeat uses VASP. Our own scripts take slopes where runs give only forces or Berry phases, impose symmetry and sum rules, find the modes, and apply Gonze and Lee's formulas."}, "notes": ["Our DFT code calculated the response to a field and the vibrations at Γ by perturbation theory in HSE06+D3, for the relaxed crystal. The force constants come from a coarser k-mesh than usual, and are corrected by the change that r²SCAN shows between the two."], "structure": {"cell": {"a": 6.811, "c": 11.46}, "sites": [["Ba", "4a", 0, 0, 0.25], ["La", "8h", 0.1732, 0.6732, 0], ["Zn", "4b", 0, 0.5, 0.25], ["O", "4c", 0, 0, 0], ["O", "16l", 0.1466, 0.6466, 0.3661]], "relaxed_in": "HSE06+D3", "starting_structure": "a measured one from the Crystallography Open Database"}, "values": {"electronic_permittivity": 4.2, "static_permittivity": 26.9, "refractive_index": 2.049, "birefringence": 0.024, "lowest_optical_vibration_at_Γ_in_cm⁻¹": 72, "highest_vibration_at_Γ_without_the_longitudinal_shift_in_cm⁻¹": 653, "highest_vibration_at_Γ_with_the_longitudinal_shift_in_cm⁻¹": 660}, "notes_on_the_results": {"notes": ["Electronic permittivity ε∞, with the ions held: 4.23 in the plane of a and b and 4.13 along c, with a mean of 4.20. Well below the gap and above the vibrations, the mean gives a refractive index of 2.049, and the birefringence is 0.024, with the lower index for a field along c.", "Born charges in e, as means over directions: Ba +2.71 (principal values +2.54, +2.54 and +3.06), La +4.10 (principal values +3.60, +4.15 and +4.55), Zn +2.01 (principal values +1.73, +1.73 and +2.56), O1 −2.71 (principal values −3.06, −3.06 and −2.01), O2 −2.55 (principal values −3.13, −2.29 and −2.24).", "Static permittivity, with the ions free and the cell held: 28.6 in the plane of a and b and 23.3 along c, with a mean of 26.9. Of the 22.7 that the ions add to the mean, 6.52 comes from the vibration at 178 cm⁻¹ (kinetic energy 53% O and 47% La), 5.22 from that at 145 cm⁻¹ (49% La, 34% Zn and 16% O) and 3.23 from that at 217 cm⁻¹ (48% O, 38% Zn and 13% La). The lowest vibration that adds 0.1 or more is at 100 cm⁻¹ (70% Ba and 28% La), and adds 0.46. The polar vibrations' mean frequency, weighted by what each adds and taken over inverse squares, is 161 cm⁻¹.", "Optical vibrations at Γ, without the longitudinal shift, run from 72 to 653 cm⁻¹, and number 51. The lowest one's kinetic energy is 71% Ba and 28% La, and the highest one's 100% O. With the field that a long polar wave brings, the highest frequency in any direction is 660 cm⁻¹, and that vibration's kinetic energy is 87% O."]}, "run_times": {"this_calculation": ["Our DFT code, HSE06+D3 DFPT Γ-point phonons with their ground state (18 atoms, 16 k-points): 3.4 min on 16 vCPUs (AMD EPYC).", "Our DFT code, r²SCAN DFPT Γ-point phonons with their ground state, 2 runs (18 atoms): 14 s (16 k-points) and 28 s (32 k-points) on 16 vCPUs (AMD EPYC).", "Our DFT code, HSE06 single point (18 atoms, 16 k-points): 8 s on 16 vCPUs (AMD EPYC).", "Our DFT code, HSE06 DFPT permittivity and Born charges with their ground state (18 atoms, 16 k-points): 5.0 min on 16 vCPUs (Intel Xeon).", "Together these used 2.5 vCPU-hours."]}}